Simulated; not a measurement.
{"formula": "AuZn11In", "space_group": "C2/m", "property": "Bader charges", "method": {"name": "r²SCAN, with Bader's analysis of the density", "program": "our DFT code", "known_error": "In our tests on over 100 crystals, our DFT code's and VASP's mean charges of an element differed by 0.01 e in the median, and by about 0.3 e at most, in perchlorates, where our DFT code's match a calculation with all the electrons."}, "notes": ["Sites are numbered by element in the order of the structure's list, and are given only where an element's atoms differ by 0.05 e or more.", "A Bader charge is not an oxidation state: in a salt it's usually smaller, and in an alloy it also counts how the atoms share the space.", "Our own script averages the atoms' charges, and gives any maximum of the density on a bond between two like atoms of a non-metal or metalloid to those atoms.", "Electrons between the atoms, as in an electride, count as an atom's unless the density has a maximum there.", "The values leave out spin–orbit coupling."], "structure": {"cell": {"a": 5.107, "b": 13.213, "c": 6.485, "beta": 108.19}, "sites": [["Au", "2a", 0, 0, 0], ["Zn", "2b", 0, 0.5, 0], ["Zn", "4f", 0.25, 0.25, 0.5], ["Zn", "8j", 0.1127, 0.1158, 0.7189], ["Zn", "8j", 0.1529, 0.3211, 0.8562], ["In", "2d", 0, 0.5, 0.5]], "relaxed_in": "r²SCAN", "starting_structure": "a calculated one from the Alexandria database"}, "values": {"mean_charges_e": {"Au": -0.97, "Zn": 0.06, "In": 0.27}, "charges_of_unlike_sites_e": {"Zn1": 0.22, "Zn2": -0.07, "Zn3": 0.09, "Zn4": 0.06}, "mean_basin_volumes_Å3": {"Au": 21.7, "Zn": 14.8, "In": 23.3}}, "ground_state": {"method": "r²SCAN", "program": "our DFT code", "energy_above_hull_meV_per_atom": 82, "magnetic_order": "none"}, "run_times": {"this_property": ["Our DFT code, r²SCAN single point with Bader charges (13 atoms, 450 k-points): 21 s on 16 vCPUs (AMD EPYC)."]}}